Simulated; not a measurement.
{"formula": "SrLaPt8B2", "space_group": "P6/mmm", "property": "optical response and colour of a metal", "method": {"name": "r²SCAN", "program": "dft", "known_error": "In our tests on 21 metals, its reflectance near 633 nm missed the measured one by 4 percentage points in the median, but by 19 to 28 in copper, TiN and AuAl₂, and in an earlier test by 38 in VN."}, "notes": ["The spectrum is that of independent particles, without local fields or spin–orbit coupling. The free electrons' damping isn't calculated, but taken as 0.1 eV. The transitions between bands are smeared by 0.1 eV, and their lifetimes, which would smooth peaks and dips, are left out.", "A reflectance is a flat surface's at normal incidence, and the colour is that of its mirror reflection in daylight. They and ε are means over polarisations. The film is free-standing and has that mean ε, and the sunlight is AM1.5G. The sphere is far smaller than the wavelength, and a value for a range is a mean over photon energy.", "r²SCAN misplaces the f levels of La, so the transitions from or to them are unreliable.", "The lowest plasmon is taken as the first energy at which ε₁ rises through zero with an ε₂ under 2, or under 5 if that zero is sharp. The strongest peak of energy loss can lie far higher. Over 8 eV ε₁ often grazes zero, so the plasmon can be many eV wide, and another zero could have counted. Its energy hasn't been tested against measurement."], "values": {"unscreened_plasma_energy_of_free_electrons_eV": 3.76, "least_unscreened_plasma_energy_over_polarisations_eV": 2.86, "polarisation_of_plasmon_and_onset": "along c", "lowest_plasmon_eV": 10.47, "interband_onset_eV": null, "reflectance_percent": {"450 nm": 54, "550 nm": 57, "633 nm": 61, "650 nm": 60}, "permittivity_at_633_nm": {"ε1": -3.8, "ε2": 25}, "interband_ε2": {"0.5 eV": 46, "0.75 eV": 30, "1 eV": 37, "1.25 eV": 42, "1.5 eV": 30, "2 eV": 24, "3 eV": 15, "5 eV": 6.0}, "plasmonic_quality_−ε1/ε2_at_633_nm": 0.15, "colour_CIELAB": {"L*": 80, "a*": 3, "b*": 4, "C*": 5}, "sunlight_absorbed_by_an_opaque_piece_percent": 40, "daylight_through_a_10_nm_film_percent": 23, "width_of_hyperbolic_range_eV": 0.0, "absorption_of_a_small_sphere_in_water_um2_per_um3": {"400 to 700 nm": 14, "700 to 1350 nm": 3.9}, "mean_interband_ε2_from_800_to_2500_nm": 37}, "structure": {"cell": {"a": 5.512, "c": 7.594}, "sites": [["Sr", "1a", 0, 0, 0], ["La", "1b", 0, 0, 0.5], ["Pt", "2d", "1/3", "2/3", 0.5], ["Pt", "6i", 0.5, 0, 0.1987], ["B", "2c", "1/3", "2/3", 0]], "relaxed_in": "r²SCAN", "starting_structure": "a calculated one, made by putting other elements into a structure from the Materials Project or the Crystallography Open Database and relaxing it with the learned potential PET-OMat"}, "ground_state": {"method": "r²SCAN", "program": "dft", "energy_above_hull_meV_per_atom": 0, "magnetic_order": "none"}, "notes_on_the_results": {"notes": ["The free electrons' plasma energy is 3.76 eV (2.9 across c and 5.1 along c). The plasmon is given for light polarised along c, where the crystal conducts best. That polarisation's ε₁ first rises through zero at 5.03 eV, but with an ε₂ of 5.1 that is too damped to count as a plasmon. The lowest zero that is sharp, or has little loss, is the plasmon at 10.47 eV.", "Up to 8 eV, the mean ε₂ of the transitions between bands has a local peak of 42 at 1.2 eV. For light polarised along c, the ε₂ of the transitions between bands is already over 1 at 0.3 eV, the lowest energy that is looked at, so no onset is given. A clear window, in which it stays under 1 just above the plasmon, is looked for only where the plasmon lies under 5 eV.", "At 633 nm, by axis, ε is 0.36 + 26i across c and −12 + 23i along c. Depending on the polarisation, it reflects 58% across c and 67% along c, a contrast of 10 points by the unrounded values.", "The absorption of a small sphere of it in water has no strong, clear peak between 0.5 and 5 eV, but rises to 71 μm² per μm³ by 5 eV. The sphere's plasmon needs ε₁ near −3.5 and a small ε₂.", "From 0.43 eV to 1.97 eV, ε₁ is negative for one polarisation and positive for another, and that is the widest of several such stretches. But to count as hyperbolic it has to be larger in size than ε₂ in both, and no such range is 0.05 eV wide. Within that stretch it comes nearest at 0.76 eV, where ε is 28 + 29i across c and −46 + 42i along c."]}, "run_times": {"this_property": ["r²SCAN single point with independent-particle optics (12 atoms, 384 k-points, 204 bands, k·p interpolation between the k-points): 2.6 min on 4 vCPUs (AMD EPYC)."]}}